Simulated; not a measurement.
{"step": "SiCl4* → SiCl3* + Cl*", "covered_by": "Cl*, 10 in the cell, or 9.0 a nm²", "face": "CoSi₂(111)", "about": "Part of a network of reactions for the thermal atomic layer deposition of CoSi2 on itself. The slab was cut from the crystal at rev-vdW-DF2's lattice (a = 5.349 Å), and is 10.7 Å thick, with its lowest 50% of atoms held and Si outermost. In rev-vdW-DF2 it had the lowest surface energy of 18 endings of 9 low-index faces that aren't polar, each in its smallest cell, at chemical potentials midway between those of the film's equilibria with its two neighbouring solids. In rev-vdW-DF2's tests of this slab with Cl, CO and an adatom, a finer k-mesh than the energies' moved an energy of adsorption by up to 0.02 eV (1.6%), a wider cell (where the site was the same) by 0.01 eV (1.2%), and more held layers by 0.09 eV (7.5%), where the percentages are of those energies' mean size.", "method": "Plane-wave PAW DFT in our DFT code. rev-vdW-DF2 made the structures and vibrations, from starts that learned potentials proposed, and r²SCAN+rVV10, optB88-vdW and RPBE are single points on those structures. optB88-vdW is close kin to rev-vdW-DF2, so their agreement shows little. RPBE has no dispersion, so it binds large fragments too weakly, to the slab and to each other. A star marks what is adsorbed. Energies are electronic, with no zero-point energy unless they say so. PET-MAD ran with D3 dispersion. The slab is Co36Si72, with its lowest 54 atoms held, in a cell of 1.12 nm² by 30 Å, with a dipole correction. Its k-mesh is 2×2 shifted for structures and 3×3 shifted for energies, which are extrapolated from a Gaussian smearing of 0.2 eV. Each energy had a search for lower electronic states. rev-vdW-DF2's also tested for a magnet, and the other methods have spin only where it found one. In a bond or a structure the slab's atoms are marked (s) and the layer's (l), and z is from the slab's highest atom under the layer alone. Atoms count as bonded within 1.22 times the sum of their covalent radii plus 0.1 Å, and hollows of different stacking aren't told apart. Wavenumbers are with the slab held still, so by the reduced mass the stretch of a bond to one of its atoms is too low, by up to about half where that atom is much the lighter. The layer is held still too, so the stretch of a heavy atom's bond to one of its light atoms can be several times too low. The layer's copies are spectators, and whatever the equation names is added to them. Every structure has that same count, which stay whole on the slab but are arranged anew, and its energy is taken against the layer alone, as its own search arranged it, which needn't be the lowest way. What is added can squeeze the spectators into the rest of a small cell, which can cost more than on a wide face at this coverage. Only a metal atom that is added, bare or in a complex, may bond to spectators, and not if one of its ligands is their like. Any other bond to one counts as another species, and so as another step. Whether such a layer would form, or last at a process's temperature, isn't tested here. Each reactant and product is at its lowest found, in a cell of its own with the whole layer. But SiCl4* was sought by landing the free molecule, so a lower form may lie behind a barrier. A path may pass through such a form, and the values still count from the given one.", "the_layer_alone_in_rev-vdW-DF2": {"copies_by_their_bonds": {"Cl to 1 Si": 9, "Cl to 1 Co and 1 Si": 1}, "it_rebuilds_the_face": "It moves atoms of the slab by up to about 1.5 Å."}, "search": "The learned potential PET-MAD began 18 scans and 40 guesses with the bonds half made, tried tops in 112 further arrangements of the spectators, and refined the lowest. DFT tried 2 of its lowest paths, and a lower one may exist. Moves between sites, of the spectators too, are taken to be faster than the step.", "known_errors": ["Against 15 barriers of small molecules on Ru, Rh, Ir and NiAl, derived from measurements (three are those of functionals that match molecular beams, one of them RPBE), the mean absolute error was 0.41 eV (46% of the mean size) in rev-vdW-DF2, 0.50 (55%) in r²SCAN+rVV10, 0.35 (39%) in optB88-vdW and 0.16 (18%) in RPBE. On average rev-vdW-DF2 put the 7 from the gas 0.56 eV (77%) too low, the 5 splittings on the surface 0.29 eV (31%) too low and the 3 recombinations 0.28 eV (22%) too high. In rev-vdW-DF2, 29 differences between them of over 0.2 eV (0.87 on average) were 58% off, and 86% had the right sign. So rev-vdW-DF2 missed our pass mark (0.2 eV and 25%, with differences under 50% off and 85% right in sign). RPBE met it. Trends between faces are barely tested. No measured case had a halogen, a precursor or a large ligand, or was on Mo or a silicide.", "That check is of clean faces. Among spectators only two values were checked, water's binding among O on Ru and CO's barrier to burning among O on Rh (with 0.44 of a layer, against the measured 0.5), and the mean absolute error was 0.18 eV (20% of the mean size) in rev-vdW-DF2, 0.33 (37%) in r²SCAN+rVV10, 0.18 (21%) in optB88-vdW and 0.27 (30%) in RPBE. These are too few for a pass.", "A lower arrangement may exist. A fragment that is no step's reactant has seldom had such a start.", "Of 161 random states and tops on covered faces, a search twice as long from another seed found one lower by over 0.1 eV for 29 (18%), by 1.12 eV at most, and only a higher one for 25. It found one for 1 of the 2 that had none.", "In 14 random cases with no spin in the narrower cells, VASP's r²SCAN+rVV10 gave the saddles' heights over their two ends within 0.008 eV of this program's on average (1.0% of their mean size), and 0.04 eV at worst."], "outcome": "The top is a saddle that was converged on DFT's forces, with a negative curvature along its mode. DFT relaxations from its two sides gave the structures before and after it. Those could stop at 0.05 eV/Å, so either may be a shelf and no true minimum. The saddle's mode hardly changes the reacting Si–Cl distance, so it's mainly another motion, such as a turn, a slide or an approach to the slab.", "top_above_the_reactants_eV": {"covered": {"rev-vdW-DF2": 3.25, "r²SCAN+rVV10": 4.04, "optB88-vdW": 2.93, "RPBE": 4.3, "range": "1.37 eV, 38% of their mean size (1.11 eV without RPBE)"}, "clean": {"rev-vdW-DF2": 1.06, "r²SCAN+rVV10": 1.06, "optB88-vdW": 1.14, "RPBE": 1.4}}, "top_above_the_free_molecule_eV": {"covered": {"rev-vdW-DF2": 2.91, "r²SCAN+rVV10": 3.67, "optB88-vdW": 2.45, "RPBE": 4.49, "range": "2.04 eV, 60% of their mean size (1.22 eV without RPBE)", "signs": "agree"}, "clean": {"rev-vdW-DF2": 0.66, "r²SCAN+rVV10": 0.64, "optB88-vdW": 0.63, "RPBE": 1.62}}, "rise_of_the_top_from_the_clean_face_eV": {"rev-vdW-DF2": 2.26, "r²SCAN+rVV10": 3.03, "optB88-vdW": 1.83, "RPBE": 2.87, "range": "1.20 eV, 48% of their mean size (1.20 eV without RPBE)", "signs": "agree"}, "rates": {"about": "By transition-state theory, at kT/h over the highest in free energy of the top and the two sides, with no tunnelling, diffusion or count of equivalent paths. Where two fragments meet, a constant is per site, and is to be multiplied by both coverages. The adsorbate's atoms vibrate harmonically on a rigid slab, with imaginary modes and those under 50 cm⁻¹ raised to that, which understates the entropy of what is loosely bound. They leave out the layer's own vibrations and the entropy of its arrangements. The products apart have no energy here, so no rise to them is counted.", "°C": [200, 300, 400], "forward": {"rev-vdW-DF2_zero_point_change_to_the_top_eV": -0.02, "rev-vdW-DF2_prefactor_over_the_top_at_300_°C_per_s": "6.5e+11", "log10_rate_constant_per_s": {"rev-vdW-DF2": [-22.5, -16.5, -12.3], "r²SCAN+rVV10": [-30.9, -23.5, -18.2], "optB88-vdW": [-19.2, -13.8, -9.9], "RPBE": [-33.8, -25.8, -20.2], "range": [14.6, 12.0, 10.3], "range_without_RPBE": [11.7, 9.7, 8.3]}}, "from_the_gas": {"about": "Of an ideal gas that is trapped at every collision, and then either leaves or takes this step, on 15 sites a nm². It assumes a free way to where the path begins, which may be a ready hole in the layer, so the real chance may be orders of magnitude lower.", "collisions_per_site_and_s_at_10_Pa": [6200.0, 5600.0, 5200.0], "log10_chance_per_collision_if_the_way_in_is_free": {"rev-vdW-DF2": [-35.3, -29.7, -25.7], "r²SCAN+rVV10": [-43.4, -36.4, -31.4], "optB88-vdW": [-30.4, -25.7, -22.3], "RPBE": [-52.1, -43.6, -37.6], "range": [21.7, 17.9, 15.3], "range_without_RPBE": [13.0, 10.7, 9.1]}}}, "in_rev-vdW-DF2": {"apart": {"SiCl4*": "it lies clear of the slab", "Cl*": "Cl to 1 Si"}, "along_the_path": {"before": {"eV_against_the_top_on_the_structures_mesh": -1.87, "parting_Si2–Cl4_Å": 2.04, "bonded": "it lies clear of the slab"}, "top": {"eV_against_the_top_on_the_structures_mesh": 0.0, "parting_Si2–Cl4_Å": 3.23, "bonded": "Cl to 1 Co and 1 Si"}, "after": {"eV_against_the_top_on_the_structures_mesh": -0.79, "parting_Si2–Cl4_Å": 3.2, "bonded": "Si to 1 Si; Cl to 1 Co and 1 Si"}}, "at_the_top": {"bonds_to_the_slab_Å": {"Cl4–Si(s)": [2.16], "Cl4–Co(s)": [2.26]}, "own_bonds_Å": {"Cl1–Si2": 2.08, "Si2–Cl3": 2.08, "Si2–Cl5": 2.08}, "bader_charge_e": -0.67, "bader_charges_e": {"Cl1": -0.69, "Si2": 2.03, "Cl3": -0.69, "Cl4": -0.64, "Cl5": -0.69}, "work_function_eV": {"the_layer_alone": 5.88, "with_it": 5.99}, "moment_of_the_cell_μB": 0.67, "wavenumbers_cm-1": "26 27 43 55 86 94 148 163 169 206 236 302 395 511 518", "to_the_nearest_spectators_Å": ["Cl4–Cl(l) 3.07", "Cl4–Cl(l) 3.13", "Cl1–Cl(l) 3.21"], "structure_Å": "Cl1 0.00 0.00 4.35; Si2 1.22 1.32 3.32; Cl3 0.66 3.21 3.99; Cl4 3.19 2.63 1.11; Cl5 3.15 1.06 4.05; Co(s) 3.70 3.09 -1.04; Si(s) 1.81 1.47 -0.07; Cl(l) 6.21 2.23 1.53; Cl(l) 3.98 5.61 1.64; Cl(l) -0.31 -1.18 1.38"}}, "notes": ["The top's structure and vibrations were found without spin. Its single point has spin, which lowers it by 0.02 eV in rev-vdW-DF2.", "In RPBE the reactant lies above the free molecule at this structure, so barriers and rates from that state mean little there."], "doubts": ["Some of these results are doubtful; see the notes after them."], "notes_on_the_results": {"doubts": ["SiCl4*, with the layer, moves an atom of the slab by about 1.46 Å, so it doesn't simply lie on the face as that was cut.", "Cl*, with the layer, moves an atom of the slab by about 1.8 Å, so it doesn't simply lie on the face as that was cut.", "On a rigid slab the saddle has no imaginary mode, so its lowest one is left out of the rates.", "The top, with the layer, moves an atom of the slab by about 1.25 Å, so it doesn't simply lie on the face as that was cut."]}, "run_times": ["a search for a fragment's layers with the learned potential PET-MAD (126 atoms): 2,509 s on 16 vCPUs (AMD EPYC).", "anneals by molecular dynamics, and relaxations with a learned potential, and not DFT (118 atoms): 99 s on one shared H100.", "relaxations with a learned potential, and not DFT (118 atoms): 2 s on one shared H100.", "rev-vdW-DF2 relaxation of a slab in our DFT code, 5 runs (118 atoms): 76 to 154 s each on 16 vCPUs (AMD EPYC).", "rev-vdW-DF2 single point on a slab in our DFT code, with a search for lower electronic states, 4 runs (118 to 123 atoms): 38 to 604 s each on 16 vCPUs (AMD EPYC).", "a search for a fragment's poses with the learned potential PET-MAD (113 atoms): 626 s on 16 vCPUs (AMD EPYC).", "a search for a step's saddles with the learned potential PET-MAD, 2 runs (113 to 123 atoms): 2,436 to 4,812 s each on 16 vCPUs (AMD EPYC, Intel Xeon).", "a search for a fragment's poses among spectators with the learned potential PET-MAD (123 atoms): 872 s on 16 vCPUs (Intel Xeon).", "rev-vdW-DF2 search for a saddle and its ends in our DFT code, with the learned potential PET-MAD choosing the steps (123 atoms): 3,558 s on 16 vCPUs (AMD EPYC).", "r²SCAN+rVV10 single point on a slab in our DFT code, with a search for lower electronic states (118 atoms): 235 s on 16 vCPUs (AMD EPYC).", "optB88-vdW single point on a slab in our DFT code, with a search for lower electronic states (118 atoms): 89 s on 16 vCPUs (AMD EPYC).", "RPBE single point on a slab in our DFT code, with a search for lower electronic states (118 atoms): 58 s on 16 vCPUs (AMD EPYC).", "r²SCAN+rVV10 single point on a slab in our DFT code, with a search for lower electronic states (123 atoms): 273 s on 32 vCPUs (AMD EPYC).", "optB88-vdW single point on a slab in our DFT code, with a search for lower electronic states (123 atoms): 244 s on 32 vCPUs (AMD EPYC).", "RPBE single point on a slab in our DFT code, with a search for lower electronic states (123 atoms): 134 s on 32 vCPUs (AMD EPYC).", "rev-vdW-DF2 force constants of an adsorbate by finite differences in our DFT code (123 atoms): 740 s on 16 vCPUs (Intel Xeon)."]}